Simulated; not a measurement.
{"formula": "VGaAsO", "space_group": "P4/nmm", "property": "relaxed structure and formation energy", "method": {"name": "r²SCAN", "program": "dft", "known_error": "On magnetic metals in our tests, it missed measured formation enthalpies by 0.08 eV per atom and volumes by 2% on average. Its competing phases and elements may have used any of our builds. Put on one zero, their energies agreed within 0.13 meV per atom in nine of ten, but about one magnetic run in fifty ended in another state."}, "notes": ["The hull is built from a list of measured and predicted phases of these elements, in the same method. Most of those were relaxed by a learned potential and then loosely by DFT, which in a few left the potential's cell as it was.", "In our tests the cohesive energies of 22 transition metals missed by 0.4 eV per atom on average, and a compound carries its elements' errors in proportion.", "The states at the Fermi level are averaged over about 0.1 eV.", "The formation energy is relative to bcc V, α-Ga, black As (not its usual form) and O₂ molecules.", "Our list of phases has no other structure of this formula, so none was compared.", "r²SCAN can give a metal moments that are too large, or that the real one lacks, and can choose the wrong order."], "caution": "Some of these results are doubtful; see the notes after them.", "structure": {"origin_choice": 2, "cell": {"a": 4.105, "c": 8.451}, "sites": [["V", "2c", 0.25, 0.25, 0.5255], ["Ga", "2a", 0.75, 0.25, 0], ["As", "2c", 0.25, 0.25, 0.8294], ["O", "2b", 0.75, 0.25, 0.5]], "relaxed_in": "r²SCAN", "before_relaxation": {"source": "a calculated one from the Open Quantum Materials Database", "space_group": "P4/nmm", "origin_choice": 2, "cell": {"a": 3.908, "c": 8.796}, "sites": [["V", "2c", 0.25, 0.25, 0.4149], ["Ga", "2a", 0.75, 0.25, 0], ["As", "2c", 0.25, 0.25, 0.8105], ["O", "2b", 0.75, 0.25, 0.5]]}}, "values": {"formation_energy_eV_per_atom": -1.041, "energy_above_hull_meV_per_atom": 341, "cohesive_energy_eV_per_atom": 4.35, "band_gap_eV": 0.0, "states_at_fermi_level_per_eV_per_atom": 0.23, "unenhanced_sommerfeld_coefficient_mJ_per_K2_per_mol_of_atoms": 0.55, "density_g_per_cm3": 4.93, "volume_Å3_per_atom": 17.8, "magnetic_order": "antiferromagnetic", "kind_of_order_is_decided_in_this_method": true, "net_moment_μB_per_formula_unit": 0.0, "dimensions_of_bonding": 3, "is_polar": false, "nearest_neighbours_Å": {"V–O": 2.06, "Ga–As": 2.51}, "neighbours": {"V": "4 O at 2.06 Å and 1 As at 2.57 Å [VO₄As square pyramid]", "Ga": "4 As at 2.51 Å and 4 Ga at 2.90 Å [GaAs₄ tetrahedron]", "As": "4 Ga at 2.51 Å and 1 V at 2.57 Å", "O": "4 V at 2.06 Å"}, "shortest_distances_of_other_pairs_Å": {"V–V": 2.93}, "lowest_mixture_of_other_formulas": [{"formula": "V2O3", "space_group": "C2/c", "share_of_atoms": 0.417, "formation_energy_eV_per_atom": -2.653, "structure_is_from": "the Materials Project"}, {"formula": "GaAs", "space_group": "F-43m", "share_of_atoms": 0.381, "formation_energy_eV_per_atom": -0.454, "structure_is_from": "the Materials Project"}, {"formula": "VAs", "space_group": "Cmcm", "share_of_atoms": 0.119, "formation_energy_eV_per_atom": -0.658, "structure_is_from": "the Materials Project"}, {"formula": "V2Ga5", "space_group": "P4/mbm", "share_of_atoms": 0.083, "formation_energy_eV_per_atom": -0.305, "structure_is_from": "the Materials Project"}], "energy_above_that_mixture_meV_per_atom": 341}, "notes_on_the_results": {"notes": ["DFT reaches this structure both by itself and after a learned potential has taken the relaxation's first steps. No distortion of lower symmetry was looked for, except any that an order of spins or orbitals brings, so the crystal may be unstable against one.", "The crystal's relaxation moved far from the starting structure.", "Through its 1 As and 4 O, V shares edges with 4 V, and corners with 4 V (V–O–V 168°) and 4 Ga. Through its 4 As, Ga shares edges with 4 Ga, and corners with 4 V and 4 Ga (Ga–As–Ga 110°).", "In its magnetic order, a distortion strains the crystal by up to 0.4%, which is averaged out in the structure that is given.", "It has no gap, as the valence and conduction bands overlap, by at least 0.61 eV."]}, "run_times": {"relaxation_and_ground_state": ["The learned potential PET-OMat, first guess at the structure, which DFT may not use (8 atoms): 10 s on 4 vCPUs (Intel Xeon).", "r²SCAN single point, 22 runs (8 atoms): from 7 s (64 k-points, spin-polarised) to 27 s (576 k-points, spin-polarised) on 4 vCPUs (AMD EPYC), summing to 5.5 min.", "r²SCAN single point, 25 runs (spin-polarised): from 7 s (16 atoms, 196 k-points, light settings) to 45 s (32 atoms, 144 k-points, light settings) on 16 vCPUs (AMD EPYC), summing to 5.6 min.", "r²SCAN relaxation, 15 runs (spin-polarised): from 11 s (8 atoms, 294 k-points, 6 steps) to 94 s (16 atoms, 300 k-points, 7 steps) on 16 vCPUs (AMD EPYC), summing to 9.2 min.", "r²SCAN relaxation (8 atoms, 100 k-points, spin-polarised, 6 steps): 18 s on 4 vCPUs (AMD EPYC).", "r²SCAN single point with band energies, 3 runs (16 atoms, 288 k-points, spin-polarised): from 19 s (bands at 47 k-points) to 32 s (bands at 170 k-points) on 16 vCPUs (AMD EPYC), summing to 71 s.", "Together these used 4.6 vCPU-hours."]}}